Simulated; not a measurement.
{"formula": "Sn(BF4)2", "space_group": "C2/m", "property": "Seebeck coefficient against doping and temperature", "of": {"carriers": "holes"}, "method": {"name": "Boltzmann equation at a constant relaxation time, on r²SCAN's bands with spin–orbit coupling and without rVV10", "program": "The DFT code and BoltzTraP2 26.3.1", "known_error": "In our only tests with gaps over 1 eV in r²SCAN, on three oxides and TiCoSb, whose gaps reach 2.2 eV, it fell short of all 14 measured coefficients, typically by a third."}, "notes": ["BoltzTraP2 interpolated the bands from 243 k-points that symmetry leaves distinct, and misses further points near the edges by about 1 meV.", "Each mass is that of one parabolic band with as many holes and the same conductivity or Seebeck coefficient.", "While one sign of carrier conducts, the coefficient depends on how the relaxation time changes with energy, and not on its length. The second set of values has scattering in proportion to the density of states, which in doped crystals missed measurements by more, nearly always falling short, and sometimes had the wrong sign.", "Doping only moves the Fermi level in the static crystal's bands, which is crude at 10²¹ per cm³. Phonon drag and polarons are left out, and whether the crystal can be so doped or so heated isn't calculated.", "The remaining notes are on the crystal's structure and ground state.", "The gap of a halide in r²SCAN+rVV10 is typically 25 to 35% too narrow, by our tests."], "caution": "Some of these results are doubtful; see the notes after them.", "values": {"net_doping_per_cm3": [1e+18, 1e+19, 1e+20, 1e+21], "seebeck_coefficient_microvolt_per_K": {"300 K": [693, 494, 296, 106], "600 K": [756, 557, 359, 164], "900 K": [791, 593, 394, 198]}, "seebeck_coefficient_with_scattering_by_density_of_states_microvolt_per_K": {"300 K": [678, 480, 282, 90], "600 K": [734, 536, 338, 141], "900 K": [775, 577, 379, 185]}, "seebeck_coefficient_by_axis_microvolt_per_K": {"best conducting": {"300 K": [689, 491, 292, 100], "600 K": [759, 560, 362, 168], "900 K": [792, 594, 395, 198]}, "second": {"300 K": [694, 496, 298, 108], "600 K": [745, 546, 348, 150], "900 K": [777, 578, 380, 182]}, "third": {"300 K": [763, 565, 368, 181], "600 K": [873, 674, 476, 276], "900 K": [903, 704, 505, 301]}}, "conductivity_over_relaxation_time_1e18_per_ohm_m_s": {"300 K": [0.011, 0.11, 1.1, 10], "600 K": [0.0097, 0.097, 0.97, 9.1], "900 K": [0.0086, 0.086, 0.85, 8.1]}, "conductivity_over_relaxation_time_by_axis_1e18_per_ohm_m_s": {"best conducting": {"300 K": [0.017, 0.17, 1.7, 15], "600 K": [0.014, 0.14, 1.4, 13], "900 K": [0.013, 0.13, 1.3, 12]}, "second": {"300 K": [0.016, 0.16, 1.6, 15], "600 K": [0.014, 0.14, 1.4, 13], "900 K": [0.012, 0.12, 1.2, 11]}, "third": {"300 K": [0.00047, 0.0047, 0.049, 0.68], "600 K": [0.00091, 0.0091, 0.093, 1.2], "900 K": [0.0014, 0.014, 0.14, 1.6]}}, "fermi_level_below_the_valence_band_top_eV": {"300 K": [-0.16, -0.1, -0.03, 0.06], "600 K": [-0.35, -0.23, -0.11, 0.03], "900 K": [-0.57, -0.39, -0.21, -0.01]}, "conductivity_mass_in_electron_masses": {"300 K": [2.6, 2.6, 2.6, 2.8], "600 K": [2.9, 2.9, 2.9, 3.1], "900 K": [3.3, 3.3, 3.3, 3.5]}, "seebeck_mass_in_electron_masses": {"300 K": [4.7, 4.7, 4.6, 3.9], "600 K": [3.8, 3.8, 3.8, 3.5], "900 K": [3.3, 3.3, 3.3, 3.1]}, "highest_power_factor_over_relaxation_time_1e10_W_per_m_K2_s": {"300 K": 14, "600 K": 25, "900 K": 31}, "doping_at_that_power_factor_per_cm3": {"300 K": 4e+20, "600 K": 9e+20, "900 K": 1e+21}, "seebeck_coefficient_at_that_power_factor_microvolt_per_K": {"300 K": 169, "600 K": 174, "900 K": 198}, "gap_of_these_bands_eV": 5.3}, "structure": {"cell": {"a": 9.381, "b": 4.92, "c": 6.024, "beta": 113.25}, "sites": [["Sn", "2a", 0, 0, 0], ["B", "4i", 0.2057, 0, 0.6922], ["F", "4i", 0.1634, 0, 0.4424], ["F", "4i", 0.3686, 0, 0.8103], ["F", "8j", 0.1459, 0.2293, 0.7634]], "relaxed_in": "r²SCAN+rVV10", "starting_structure": "a calculated one from the Alexandria database"}, "ground_state": {"method": "r²SCAN+rVV10", "program": "dft", "energy_above_hull_meV_per_atom": 0, "magnetic_order": "none"}, "notes_on_the_results": {"notes": ["The bands have a gap of 5.30 eV, against a gap of 5.37 eV without spin–orbit coupling.", "Within 0.3 eV of their top, the valence bands have maxima at the zone-boundary point k = (0.5, 0.5, −0.5) (one valley). Here k is in the reciprocal axes of the conventional cell. Valleys with a barrier of under 15 meV between them count as one.", "The values without an axis are for grains of all orientations side by side. In so low a symmetry the axes are the conductivity's principal ones, which are found anew at each doping and temperature. It can conduct under 5% as well along the third as it does at best, so the coefficient there is of little use.", "The highest power factor is sought among the dopings of 10¹⁷ to 10²¹ per cm³ that give the coefficient the carriers' own sign, and leave the Fermi level within 0.5 eV of the gap. At 900 K it is still rising at one of those limits."]}, "run_times": {"this_property": ["r²SCAN single point, 2 runs (11 atoms): 5 s (72 k-points) and 14 s (360 k-points) on 4 vCPUs (AMD EPYC).", "r²SCAN single point with band energies (11 atoms, 72 k-points, bands at 155 k-points): 7 s on 16 vCPUs (AMD EPYC).", "r²SCAN single point with band energies, 2 runs (11 atoms, 72 k-points): 6 s (bands at 27 k-points) and 7 s (bands at 15 k-points) on 4 vCPUs (AMD EPYC).", "r²SCAN+SOC single point with band energies, 2 runs (11 atoms, 72 k-points): 13 s (bands at 106 k-points) and 21 s (bands at 177 k-points) on 16 vCPUs (AMD EPYC).", "BoltzTraP2, band interpolation and Boltzmann transport (11 atoms, 3 bands, 243 irreducible k-points): 4 s on 4 vCPUs (AMD EPYC).", "BoltzTraP2, band interpolation and search for valleys (11 atoms, 3 bands, 243 irreducible k-points): 2 s on 4 vCPUs (AMD EPYC).", "Together these used 13 vCPU-minutes."]}}